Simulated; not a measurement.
{"material": "amorphous SiO₂/largely crystalline HfO₂ with an oxide layer of 75% La and 25% Zr", "family": "dipole layers between amorphous silica and largely crystalline hafnia", "design": {"dopant": "La", "codopant": "Zr", "share": 25}, "added_cations_1e14_per_cm2": {"La": 5.44, "Zr": 1.81}, "method": "Learned potentials made this structure. NEP89 quenched the two films, and PET-MAD relaxed them, and then, with every mass set to 25 u, melted the middle of the stack at 5000 K, held it at 3200 K for 4.5 ps, cooled it to 1400 K in 9 ps and then to 100 K, and relaxed it. r²SCAN at 500 eV (PAW, Γ point, dipole correction) then relaxed it for up to 12 steps, towards 0.12 eV/Å. Atoms tagged 0 stayed where the potentials put them, and those tagged 2 moved as one body. The undoped stacks' and crystalline oxides' values were calculated beforehand in the DFT code, with the same PAW files. A threshold shift is the vacuum step of a blank, which is the same stack with a layer of HfO₂, less this stack's.", "check_against_measurements": "This method missed its check: for six elements, differences between mean shifts were 0.32 V off, where 0.25 was allowed and predicting no change gives 0.44. That supports a large change's direction, and not its size. The other quantities are unchecked. No measured shift was compared for Zr.", "limits": "There is no silicon channel, gate metal or fixed charge, and the layer was put at the interface by hand. The potentials have no explicit long-range electrostatics. PET-MAD's energies favour large dipoles more than r²SCAN's do, so it probably exaggerates differences between layers. The slab's free faces can set its gap. The melt's height is fixed by an assumed volume for each oxide, which the added thickness mostly repeats.", "note": "This is one small glass. Its step scatters from glass to glass by 0.6 to 1.2 V, depending on the layer, so only the mean of many is a prediction. A state's shares are as the DFT code divides it among the atoms, and another division would give other shares.", "zero_of_the_shifts": "The blank only adds HfO₂ to HfO₂, which should shift nothing, yet its vacuum step lies 0.26 ± 0.05 V from that of the stack with no layer, for an unknown cause. So the zero of these shifts is unsure by about that much, and those from the blank were mostly more negative than the measured ones.", "threshold_shift_of_all_cells_V": {"mean": -0.582, "standard_error": 0.071, "cells": 128, "mean_from_the_stack_with_no_layer": -0.317}, "r2SCAN": {"vacuum_step_hafnia_less_silica_eV": 0.906, "slab_gap_eV": 3.116, "highest_filled_state_shares": {"O": 0.93, "Si": 0.0, "Hf": 0.02, "Zr": 0.0, "La": 0.05}, "lowest_empty_state_shares": {"O": 0.68, "Si": 0.32, "Hf": 0.0, "Zr": 0.0, "La": 0.0}, "threshold_shift_V": -2.295, "largest_force_left_eV_per_angstrom": 0.105, "dopants": {"La": {"effective_coordination_number": 5.35, "oxygen_bond_angstrom": 2.41, "share_of_its_oxygens_on_Si": 0.43, "share_of_its_oxygens_on_Hf": 0.52}, "Zr": {"effective_coordination_number": 5.45, "oxygen_bond_angstrom": 2.09, "share_of_its_oxygens_on_Si": 0.0, "share_of_its_oxygens_on_Hf": 0.8}}, "Si_O_Si_bridges": 43, "oxygens_on_one_Si": 9, "O_O_bonds": 0}, "structure_from_the_learned_potentials": {"cell_angstrom": [10.5, 10.5, 29.0], "elements": "O O O Si O O Si Si O O O O O O Si O O Si Si O O O Si O O Si Si Si Si O O O Si Si O O O O O O O O O Si O Si O O O O O O Si Si Si O Si O Si O Si O O Si O Si Si O O O O O O O Hf O O O Hf O O O Hf O O O O Hf Hf Hf O Hf Hf Hf O Hf Hf O Hf O Hf Hf O O O Hf Hf O O O O O Hf O O O Hf O O O Hf Hf O Hf O Hf Hf O O O O O O O O O Hf O O O O O O O Zr La O O La O O La O O O O Zr La O O La La O O O", "tags": "001010111011001110000110000011110101011110001100110011000111111100001100212122211211121222112121112111212212211112122212222121111112221122221212111111111111111111111", "positions_angstrom": [[1.993, 1.491, 8.614], [4.124, 2.274, 7.217], [2.552, 9.4, 11.69], [9.264, 4.665, 5.693], [8.714, 8.628, 9.619], [5.684, 2.677, 5.186], [5.895, 10.31, 8.713], [3.844, 4.17, 10.836], [8.359, 0.517, 10.19], [8.797, 4.752, 7.247], [7.833, 8.857, 12.149], [0.794, 5.814, 9.55], [2.145, 7.383, 7.677], [10.11, 0.345, 8.369], [6.45, 5.428, 10.382], [10.428, 8.971, 12.035], [3.642, 3.322, 9.476], [0.971, 0.713, 7.607], [4.201, 2.12, 5.611], [4.209, 0.537, 5.249], [8.827, 8.846, 5.702], [1.989, 1.127, 16.052], [8.879, 10.089, 9.0], [0.707, 1.694, 6.324], [6.186, 9.282, 5.682], [2.077, 8.446, 6.444], [9.853, 7.606, 6.012], [4.667, 9.713, 6.07], [5.317, 1.94, 12.432], [3.625, 9.898, 14.194], [10.494, 5.001, 12.147], [6.802, 4.878, 8.861], [0.854, 7.152, 8.642], [7.382, 1.801, 10.16], [7.365, 2.613, 7.316], [4.822, 5.407, 10.491], [4.688, 10.034, 7.658], [6.118, 1.315, 9.174], [1.618, 6.981, 11.811], [0.984, 8.407, 9.706], [4.431, 0.647, 12.069], [10.065, 7.369, 7.639], [2.804, 2.816, 5.038], [7.881, 3.848, 8.234], [4.533, 3.293, 12.004], [9.274, 9.858, 15.856], [1.689, 9.894, 7.049], [1.978, 3.761, 7.315], [6.748, 1.961, 11.6], [7.143, 4.666, 11.571], [3.549, 8.567, 5.769], [7.71, 10.076, 7.706], [3.06, 0.023, 12.789], [1.094, 5.55, 11.179], [2.926, 2.761, 8.184], [8.186, 3.61, 5.02], [1.425, 3.113, 5.93], [6.189, 9.291, 9.887], [9.227, 8.725, 13.103], [9.104, 10.053, 18.459], [7.426, 8.435, 10.641], [9.268, 3.66, 14.252], [5.84, 2.026, 13.945], [1.291, 8.484, 11.319], [9.304, 6.249, 5.276], [7.235, 2.443, 5.694], [7.643, 9.903, 6.095], [7.726, 0.898, 5.403], [8.318, 2.971, 9.545], [6.911, 6.966, 10.463], [0.268, 4.088, 5.359], [0.856, 7.983, 5.461], [8.163, 4.831, 23.928], [9.21, 8.312, 20.362], [1.619, 3.078, 23.552], [6.682, 4.852, 20.08], [8.161, 1.332, 23.924], [0.147, 10.079, 22.167], [9.534, 8.328, 22.453], [3.943, 1.234, 20.328], [1.358, 1.381, 19.911], [0.145, 3.08, 22.165], [5.159, 8.368, 18.569], [9.225, 3.063, 18.328], [9.023, 6.748, 18.34], [2.87, 10.086, 21.969], [1.127, 10.016, 18.268], [1.619, 10.079, 23.554], [1.62, 6.578, 23.548], [6.87, 6.579, 23.556], [4.323, 4.543, 16.624], [2.396, 3.114, 19.922], [4.285, 8.331, 22.45], [2.502, 10.097, 19.879], [2.914, 8.331, 23.92], [7.74, 10.097, 19.889], [7.769, 6.567, 19.888], [6.672, 8.309, 19.999], [6.866, 3.078, 23.553], [1.423, 8.339, 20.147], [7.846, 3.097, 19.829], [10.402, 4.893, 18.327], [0.47, 1.33, 23.98], [3.974, 8.31, 20.283], [2.914, 4.828, 23.918], [9.533, 1.329, 22.453], [10.325, 1.281, 18.442], [5.722, 8.333, 23.98], [5.395, 3.078, 22.162], [6.703, 1.347, 20.123], [9.232, 1.344, 20.26], [1.387, 4.837, 19.946], [5.181, 1.342, 18.663], [2.872, 6.581, 21.964], [2.675, 6.92, 15.192], [5.398, 6.581, 22.166], [4.281, 1.328, 22.453], [0.472, 4.832, 23.978], [7.742, 9.329, 15.936], [8.121, 10.08, 21.969], [6.868, 10.079, 23.552], [9.531, 4.83, 22.453], [8.164, 8.329, 23.926], [2.91, 2.823, 16.557], [0.472, 8.326, 23.979], [2.516, 6.599, 19.809], [10.421, 8.349, 18.689], [3.776, 3.0, 18.516], [3.74, 9.98, 18.312], [6.292, 10.138, 18.269], [9.218, 4.88, 20.193], [8.12, 6.579, 21.97], [0.148, 6.579, 22.158], [5.721, 4.829, 23.977], [6.343, 3.067, 18.349], [1.093, 6.681, 18.269], [4.284, 4.829, 22.448], [5.719, 1.329, 23.979], [2.866, 3.075, 21.965], [2.912, 1.331, 23.928], [1.886, 3.708, 15.091], [8.117, 3.083, 21.968], [4.834, 8.424, 16.452], [5.4, 10.08, 22.16], [4.398, 6.443, 15.939], [0.63, 5.583, 14.419], [3.944, 4.885, 20.275], [9.446, 9.992, 14.16], [7.254, 4.156, 13.721], [3.833, 6.657, 18.223], [6.194, 6.025, 14.986], [2.381, 9.349, 16.21], [6.35, 6.529, 18.087], [1.883, 1.064, 12.996], [4.651, 1.492, 16.637], [2.402, 4.605, 11.32], [5.168, 4.761, 18.611], [8.087, 6.905, 16.13], [9.929, 5.338, 16.411], [9.22, 7.354, 13.934], [5.712, 0.008, 15.37], [0.355, 1.964, 14.418], [1.275, 3.167, 17.935], [9.718, 0.843, 16.348], [10.251, 8.654, 16.422]]}, "structure_after_r2SCAN": {"cell_angstrom": [10.5, 10.5, 29.0], "elements": "O O O Si O O Si Si O O O O O O Si O O Si Si O O O Si O O Si Si Si Si O O O Si Si O O O O O O O O O Si O Si O O O O O O Si Si Si O Si O Si O Si O O Si O Si Si O O O O O O O Hf O O O Hf O O O Hf O O O O Hf Hf Hf O Hf Hf Hf O Hf Hf O Hf O Hf Hf O O O Hf Hf O O O O O Hf O O O Hf O O O Hf Hf O Hf O Hf Hf O O O O O O O O O Hf O O O O O O O Zr La O O La O O La O O O O Zr La O O La La O O O", "tags": "001010111011001110000110000011110101011110001100110011000111111100001100212122211211121222112121112111212212211112122212222121111112221122221212111111111111111111111", "positions_angstrom": [[1.993, 1.491, 8.614], [4.124, 2.274, 7.217], [2.318, 9.529, 11.58], [9.264, 4.665, 5.693], [8.662, 8.631, 9.57], [5.684, 2.677, 5.186], [5.881, 10.339, 8.698], [3.783, 4.196, 10.807], [8.342, 0.542, 10.184], [8.797, 4.752, 7.247], [7.657, 8.92, 12.007], [0.809, 5.791, 9.485], [2.145, 7.383, 7.677], [10.11, 0.345, 8.369], [6.355, 5.406, 10.334], [10.289, 8.759, 12.077], [3.666, 3.309, 9.46], [0.971, 0.713, 7.607], [4.201, 2.12, 5.611], [4.209, 0.537, 5.249], [8.827, 8.846, 5.702], [1.248, 1.285, 15.782], [8.873, 10.105, 9.009], [0.707, 1.694, 6.324], [6.186, 9.282, 5.682], [2.077, 8.446, 6.444], [9.853, 7.606, 6.012], [4.667, 9.713, 6.07], [5.179, 1.933, 12.381], [3.061, 10.126, 14.104], [10.358, 5.152, 12.013], [6.739, 4.827, 8.822], [0.854, 7.152, 8.642], [7.347, 1.818, 10.174], [7.365, 2.613, 7.316], [4.719, 5.455, 10.416], [4.688, 10.034, 7.658], [6.109, 1.336, 9.145], [1.709, 6.989, 11.668], [0.86, 8.419, 9.676], [4.205, 0.718, 12.007], [10.065, 7.369, 7.639], [2.804, 2.816, 5.038], [7.881, 3.848, 8.234], [4.495, 3.353, 11.984], [8.666, 10.059, 15.622], [1.689, 9.894, 7.049], [1.978, 3.761, 7.315], [6.63, 1.889, 11.583], [6.973, 4.641, 11.553], [3.549, 8.567, 5.769], [7.71, 10.076, 7.706], [2.72, 0.226, 12.632], [1.075, 5.57, 11.13], [2.926, 2.761, 8.184], [8.186, 3.61, 5.02], [1.425, 3.113, 5.93], [6.115, 9.27, 9.822], [8.959, 8.732, 13.017], [8.231, 10.266, 18.218], [7.34, 8.401, 10.529], [8.838, 3.763, 13.977], [5.631, 2.029, 13.91], [1.176, 8.462, 11.29], [9.304, 6.249, 5.276], [7.235, 2.443, 5.694], [7.643, 9.903, 6.095], [7.726, 0.898, 5.403], [8.299, 2.983, 9.559], [6.877, 6.926, 10.33], [0.268, 4.088, 5.359], [0.856, 7.983, 5.461], [7.149, 5.039, 23.735], [8.258, 8.546, 20.151], [0.604, 3.286, 23.359], [5.73, 5.056, 19.929], [7.146, 1.54, 23.73], [-0.867, 10.287, 21.974], [8.519, 8.536, 22.26], [2.986, 1.43, 20.136], [0.416, 1.595, 19.723], [-0.869, 3.288, 21.972], [4.264, 8.555, 18.416], [8.331, 3.27, 18.137], [8.164, 6.938, 18.178], [1.856, 10.294, 21.776], [0.273, 10.237, 18.077], [0.605, 10.287, 23.361], [0.605, 6.786, 23.355], [5.856, 6.787, 23.363], [3.493, 4.738, 16.463], [1.457, 3.323, 19.719], [3.271, 8.539, 22.257], [1.591, 10.306, 19.683], [1.899, 8.539, 23.727], [6.859, 10.306, 19.668], [6.835, 6.765, 19.687], [5.746, 8.524, 19.808], [5.852, 3.286, 23.36], [0.491, 8.547, 19.961], [6.927, 3.295, 19.638], [9.468, 5.096, 18.152], [-0.544, 1.538, 23.787], [3.019, 8.518, 20.092], [1.899, 5.036, 23.725], [8.519, 1.537, 22.26], [9.446, 1.502, 18.226], [4.708, 8.541, 23.787], [4.381, 3.286, 21.969], [5.768, 1.536, 19.947], [8.28, 1.54, 20.045], [0.427, 5.034, 19.734], [4.287, 1.552, 18.518], [1.858, 6.789, 21.771], [1.956, 7.136, 15.02], [4.384, 6.789, 21.973], [3.266, 1.536, 22.26], [-0.542, 5.04, 23.785], [7.129, 9.564, 15.528], [7.107, 10.288, 21.776], [5.854, 10.287, 23.359], [8.517, 5.038, 22.26], [7.149, 8.537, 23.733], [2.123, 2.988, 16.391], [-0.542, 8.534, 23.786], [1.592, 6.8, 19.608], [9.547, 8.566, 18.511], [2.908, 3.209, 18.372], [2.886, 10.178, 18.122], [5.437, 10.354, 18.027], [8.256, 5.077, 19.998], [7.106, 6.787, 21.777], [-0.866, 6.787, 21.965], [4.707, 5.037, 23.784], [5.463, 3.277, 18.171], [0.215, 6.881, 18.062], [3.27, 5.037, 22.255], [4.705, 1.537, 23.786], [1.852, 3.283, 21.772], [1.898, 1.539, 23.735], [1.252, 3.821, 14.828], [7.103, 3.291, 21.775], [4.096, 8.572, 16.301], [4.385, 10.288, 21.967], [3.681, 6.608, 15.755], [-0.008, 5.706, 14.348], [2.967, 5.098, 20.092], [9.165, 10.057, 13.985], [6.783, 4.259, 13.792], [2.967, 6.861, 18.049], [5.492, 6.184, 14.834], [1.634, 9.525, 16.048], [5.485, 6.709, 17.912], [1.582, 1.329, 12.616], [3.839, 1.747, 16.486], [2.311, 4.542, 11.264], [4.258, 4.963, 18.47], [7.315, 7.161, 15.976], [8.988, 5.488, 16.21], [8.72, 7.404, 13.868], [5.046, 0.172, 15.402], [-0.129, 2.056, 14.012], [0.409, 3.341, 17.711], [9.016, 1.06, 16.099], [9.516, 8.827, 16.294]]}, "run_times": ["melt and quench of 2 cells with the learned potential PET-MAD, 64 runs (165 atoms): 2,070 to 5,464 s each on 4 vCPUs (AMD EPYC, Intel Xeon).", "r²SCAN relaxation, 128 runs (165 atoms): 116 to 907 s each on 16 vCPUs (AMD EPYC, Intel Xeon).", "HSE06 single point, 4 runs (165 atoms): 551 to 879 s each on 16 vCPUs (AMD EPYC, Intel Xeon)."]}